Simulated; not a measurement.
{"formula": "BaDyCuTe3", "space_group": "Cmcm", "property": "phonon spectrum", "method": {"name": "harmonic phonons by finite displacements in r²SCAN+rVV10", "program": "Our DFT code for the forces and phonopy 4.13 for the interpolation, with our own scripts for the force constants and sums", "known_error": "In our tests of r²SCAN on insulators without moments, the highest optical frequency at Γ, without any longitudinal shift, was typically 1.3% from the measured one (91 crystals) and the entropy at 298 K 1.2% (62), with nine in ten within about 6 and 4%, but one soft polar mode was 30% too low."}, "notes": ["The force constants are from frozen waves at 6 distinct wavevectors, on a superlattice that is at least 8 Å across.", "The LO–TO splitting is from Born charges and ε∞ found by perturbation theory in our DFT code with r²SCAN.", "The optical frequencies at Γ are without the shift of the longitudinal modes.", "On a superlattice under 10 Å across the displacements may be off by 5% or more, since it has few of the long waves on which they rest.", "The sums over the modes are given whether or not the crystal survives to each temperature, and leave out anharmonicity and thermal expansion.", "The sums also lack the part of the 4f electrons that are held in the core.", "An instability between the calculated wavevectors could be missed, as could a weak one to a uniform strain.", "The Debye temperature is that of a Debye spectrum with the same mean frequency, and can lie far from the usual one, which rests on the sound waves.", "The dispersion's lines are in the reciprocal axes of the conventional cell, and run from Γ up to the wave that doubles the primitive cell. A point with * is interpolated, which is least sure for the lowest branches, and can make a real mode imaginary. At ζ = 0 the longitudinal modes have their shift for that direction. On a superlattice under 10 Å across, a low mode with * can be off by half or more, as one was in our test of HfVGe.", "Wavevectors q are in the reciprocal axes of the conventional cell. After ≡ comes the shortest equivalent one.", "Our tests of these vibrations against measurement had no crystal with a partly filled 4f shell in the core.", "The values leave out spin–orbit coupling.", "The remaining notes are on the crystal's structure and ground state.", "Dy is calculated as trivalent, with its 4f electrons held in the core, so their moment and levels are left out. Its PAW file is pslibrary's, regenerated with an added f projector that was set by agreement with VASP.", "r²SCAN+rVV10 puts Cu's and Ag's filled d levels too high, so such a compound's gap is typically 0.6 to 1.1 eV too narrow, and can close.", "With spin–orbit coupling a gap in r²SCAN+rVV10 is usually too narrow, so it needn't be nearer the real one than the gap without.", "The ground state's values with spin–orbit coupling are our DFT code's without it, plus the changes that VASP finds in r²SCAN, since our DFT code can't add it with our PAW files that hold 4f electrons in the core."], "caution": "The crystal's structure or ground state is in some doubt; see the notes after the results.", "values": {"has_imaginary_modes": false, "highest_frequency_cm-1": 173, "optical_frequencies_at_gamma_cm-1": [34, 43, 45, 49, 55, 55, 57, 69, 72, 75, 77, 83, 85, 87, 102, 108, 108, 109, 113, 119, 124, 125, 125, 128, 129, 129, 138, 142, 143, 144, 145, 151, 152], "highest_longitudinal_frequency_at_gamma_cm-1": 173, "frequencies_at_zone_boundary_cm-1": {"q = (1, 0, 0) ≡ (0, 1, 0)": [13, 33, 35, 41, 45, 45, 47, 49, 52, 52, 59, 64, 71, 79, 87, 90, 92, 100, 107, 109, 113, 117, 117, 124, 124, 126, 129, 130, 136, 137, 139, 140, 143, 149, 153, 162], "q = (0, 0, 1/2)": [19, 19, 27, 27, 44, 44, 49, 49, 65, 65, 74, 74, 79, 79, 81, 81, 88, 88, 105, 105, 112, 112, 122, 122, 127, 127, 128, 128, 137, 137, 141, 141, 145, 145, 166, 166], "q = (1, 0, 1/2) ≡ (0, 1, 1/2)": [33, 33, 38, 38, 40, 40, 48, 48, 54, 54, 73, 73, 75, 75, 81, 81, 96, 96, 103, 103, 112, 112, 121, 121, 129, 129, 130, 130, 131, 131, 137, 137, 154, 154, 160, 160], "q = (1/2, 1/2, 0)": [45, 47, 47, 55, 55, 55, 60, 60, 62, 69, 71, 76, 79, 81, 81, 96, 104, 104, 116, 117, 117, 121, 122, 123, 124, 126, 128, 132, 134, 136, 137, 140, 142, 144, 145, 149], "q = (1/2, 1/2, 1/2)": [49, 49, 52, 52, 56, 56, 63, 63, 66, 66, 76, 76, 78, 78, 83, 83, 101, 101, 116, 116, 118, 118, 122, 122, 125, 125, 131, 131, 132, 132, 138, 138, 145, 145, 152, 152]}, "dispersion_cm-1": {"(ζ, 0, 0)": {"ζ = 0": [0, 0, 0, 34, 43, 45, 50, 55, 55, 57, 69, 72, 75, 77, 83, 85, 87, 102, 108, 108, 109, 119, 124, 125, 125, 125, 127, 129, 138, 142, 143, 143, 145, 151, 152, 156], "ζ = 1/2*": [45, 48, 50, 51, 52, 59, 59, 60, 64, 66, 68, 77, 78, 81, 81, 97, 104, 106, 112, 116, 120, 121, 122, 123, 123, 126, 129, 132, 135, 136, 137, 140, 142, 144, 145, 148], "ζ = 1": [13, 33, 35, 41, 45, 45, 47, 49, 52, 52, 59, 64, 71, 79, 87, 90, 92, 100, 107, 109, 113, 117, 117, 124, 124, 126, 129, 130, 136, 137, 139, 140, 143, 149, 153, 162]}, "(0, ζ, 0)": {"ζ = 0": [0, 0, 0, 34, 43, 45, 49, 55, 55, 57, 69, 75, 75, 77, 83, 85, 98, 102, 108, 109, 109, 113, 119, 124, 125, 127, 129, 129, 129, 138, 142, 143, 145, 148, 151, 163], "ζ = 1/2*": [12, 25, 32, 35, 42, 44, 48, 48, 50, 60, 62, 67, 74, 81, 86, 89, 97, 101, 108, 109, 110, 113, 118, 123, 124, 126, 128, 129, 136, 137, 139, 144, 145, 148, 151, 162], "ζ = 1": [13, 33, 35, 41, 45, 45, 47, 49, 52, 52, 59, 64, 71, 79, 87, 90, 92, 100, 107, 109, 113, 117, 117, 124, 124, 126, 129, 130, 136, 137, 139, 140, 143, 149, 153, 162]}, "(0, 0, ζ)": {"ζ = 0": [0, 0, 0, 35, 43, 45, 49, 55, 57, 59, 69, 72, 75, 77, 83, 87, 90, 102, 108, 108, 109, 113, 119, 125, 125, 127, 129, 129, 135, 138, 142, 143, 144, 145, 152, 173], "ζ = 1/4*": [9, 14, 24, 32, 37, 48, 49, 53, 60, 62, 68, 75, 76, 78, 82, 86, 89, 99, 103, 107, 111, 113, 120, 124, 126, 128, 128, 129, 136, 139, 139, 142, 144, 145, 158, 171], "ζ = 1/2": [19, 19, 27, 27, 44, 44, 49, 49, 65, 65, 74, 74, 79, 79, 81, 81, 88, 88, 105, 105, 112, 112, 122, 122, 127, 127, 128, 128, 137, 137, 141, 141, 145, 145, 166, 166]}}, "density_of_states": {"bin_width_cm-1": 10, "percent_of_modes": [0, 0, 1, 3, 8, 11, 7, 7, 7, 4, 7, 7, 14, 12, 8, 4, 1, 0]}, "mean_frequency_cm-1": 98, "mean_frequency_by_element_cm-1": {"Ba": 78, "Dy": 95, "Cu": 102, "Te": 104}, "debye_temperature_of_the_mean_frequency_K": 188, "widest_gap_cm-1": 0, "zero_point_energy_meV_per_atom": 18.2, "vibrational_free_energy_meV_per_atom": {"50 K": 17, "100 K": 9, "200 K": -22, "298 K": -64, "600 K": -238, "1000 K": -530}, "vibrational_entropy_J_per_K_mol_atoms": {"50 K": 8.6, "100 K": 20.8, "200 K": 36.5, "298 K": 46.1, "600 K": 63.4, "1000 K": 76.1}, "isochoric_heat_capacity_J_per_K_mol_atoms": {"50 K": 13.7, "100 K": 20.9, "200 K": 23.8, "298 K": 24.4, "600 K": 24.8, "1000 K": 24.9}, "isochoric_specific_heat_at_298_K_J_per_g_K": 0.196, "mean_on_site_force_constant_N_per_m": {"Ba": 56, "Dy": 101, "Cu": 44, "Te": 91}, "rms_displacement_along_one_axis_at_298_K_Å": {"Ba": 0.12, "Dy": 0.103, "Cu": 0.14, "Te": 0.103}, "rms_displacement_along_one_axis_at_0_K_Å": {"Ba": 0.043, "Dy": 0.037, "Cu": 0.056, "Te": 0.039}, "rms_displacement_by_axis_at_298_K_Å": {"Ba": {"a": 0.096, "b": 0.12, "c": 0.141}, "Dy": {"a": 0.099, "b": 0.108, "c": 0.102}, "Cu": {"a": 0.148, "b": 0.133, "c": 0.138}, "Te": {"a": 0.098, "b": 0.105, "c": 0.105}}}, "structure": {"cell": {"a": 4.401, "b": 14.794, "c": 11.325}, "sites": [["Ba", "4c", 0, 0.2507, 0.25], ["Dy", "4a", 0, 0, 0], ["Cu", "4c", 0, 0.5331, 0.25], ["Te", "4c", 0, 0.9305, 0.25], ["Te", "8f", 0, 0.3628, 0.5609]], "relaxed_in": "r²SCAN+rVV10", "starting_structure": "a calculated one from the Materials Project"}, "ground_state": {"method": "r²SCAN+rVV10", "program": "our DFT code", "energy_above_hull_meV_per_atom": 0, "magnetic_order_without_4f_moments": "none"}, "notes_on_the_results": {"notes": ["The zone's boundary is listed only where a wave doubles the cell. The softest mode there has 45% of its kinetic energy on Te, 32% on Dy and 21% on Ba, and moves the atoms mostly along c. Dy moves furthest.", "The spectrum has no gap wider than 6 cm⁻¹.", "The remaining notes are on the crystal's structure and ground state.", "The ground state's band edges weren't searched for again with spin–orbit coupling, so its gap with that may be too wide."]}, "run_times": {"this_property": ["Our DFT code, r²SCAN+rVV10 single point, 56 runs: from 19 s (12 atoms, 192 k-points) to 2.2 min (24 atoms, 96 k-points) on 16 vCPUs (AMD EPYC), summing to 77 min.", "Our DFT code, r²SCAN DFPT permittivity and Born charges with their ground state (12 atoms, 80 k-points, 320-point k-mesh for the field's response in a reduced basis): 5.9 min on 16 vCPUs (AMD EPYC).", "phonopy, phonon spectrum and thermal properties from given force constants (12 atoms): 3 s on 4 vCPUs (AMD EPYC).", "phonopy, phonon density of states from given force constants (12 atoms): 2 s on 4 vCPUs (AMD EPYC).", "phonopy, phonon dispersion from given force constants (12 atoms): 2 s on 4 vCPUs (AMD EPYC).", "Together these used 22 vCPU-hours."]}}